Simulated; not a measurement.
{"formula": "Rb2ScPaS4", "space_group": "P2/m", "property": "band gap", "method": {"name": "HSE06, without phonons or spin–orbit coupling", "program": "dft", "known_error": "In our tests HSE06 left no gap in two magnets that are measured to have one of about 1 eV or more."}, "notes": ["The calculation keeps the crystal's symmetry, so it could miss a gap that needs orbitals or charges to order, or atoms to pair.", "The remaining notes are on the crystal's structure and ground state.", "Few compounds of Pa have been made, so a missing competing phase is likelier than usual.", "A partly filled 5f shell has several states in r²SCAN, and a calculation can end in one that is up to 0.1 eV per atom above the lowest, with another gap and another ranking of the magnetic orders.", "r²SCAN puts the filled 5f levels of protactinium too high and the empty ones too low, which can close a gap.", "r²SCAN+rVV10 can give a metal moments that are too large, or that the real one lacks, and can choose the wrong order."], "caution": "Some of these results are doubtful; see the notes after them.", "values": {"band_gap_eV": 0.0}, "structure": {"cell": {"a": 6.854, "b": 3.911, "c": 7.98, "beta": 106.12}, "sites": [["Rb", "1a", 0, 0, 0], ["Rb", "1e", 0.5, 0.5, 0], ["Sc", "1f", 0, 0.5, 0.5], ["Pa", "1g", 0.5, 0, 0.5], ["S", "2m", 0.2192, 0, 0.6884], ["S", "2n", 0.2541, 0.5, 0.3028]], "relaxed_in": "r²SCAN+rVV10", "starting_structure": "a calculated one from the Alexandria database"}, "ground_state": {"method": "r²SCAN+rVV10", "program": "dft", "energy_above_hull_meV_per_atom": 43, "band_gap_eV": 0.0, "band_gap_with_spin_orbit_eV": 0.0, "magnetic_order": "antiferromagnetic"}, "notes_on_the_results": {"notes": ["HSE06's state is the lower of two that were found with the d or f orbitals filled differently, by 16 meV per atom.", "The remaining notes are on the crystal's structure and ground state.", "The ground state's moments on protactinium are the spins alone, without the orbital moments that spin–orbit coupling brings. The real moments on protactinium, and their order, may be quite different, or they may vanish."]}, "run_times": {"this_property": ["HSE06 single point with band energies, 2 runs (16 atoms, 40 k-points, bands at 8 k-points, spin-polarised): 10 to 12 min each on 32 vCPUs (Intel Xeon).", "PBEsol+U single point, 3 runs (16 atoms, 8 k-points, spin-polarised): 13 to 78 s each on 4 vCPUs (Intel Xeon), summing to 1.7 min.", "PBEsol+U search for the lowest filling of the orbitals (16 atoms, 8 k-points, spin-polarised, light settings): 50 s on 4 vCPUs (Intel Xeon).", "Together these used 12 vCPU-hours."]}}